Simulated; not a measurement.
{"formula": "YIn2Sn2", "space_group": "Cmcm", "property": "relaxed structure and formation energy", "method": {"name": "r²SCAN", "program": "dft", "known_error": "On alloys and other crystals with few anions or none in our tests, it missed measured formation enthalpies by 0.05 eV per atom and volumes by 1.5% on average. Its competing phases and elements may have used any of our builds. Put on one zero, their energies agreed within 0.13 meV per atom in nine of ten, but about one magnetic run in fifty ended in another state."}, "notes": ["The values with spin–orbit coupling rest on a further run, with no atom moved. All the others leave it out.", "The hull is built from a list of measured and predicted phases of these elements, in the same method. Most of those were relaxed by a learned potential and then loosely by DFT, which in a few left the potential's cell as it was.", "In our tests the cohesive energies of 22 transition metals missed by 0.4 eV per atom on average, and a compound carries its elements' errors in proportion.", "The states at the Fermi level are averaged over about 0.1 eV.", "A label such as In1 counts that element's sites, in the structure's order.", "The formation energy is relative to hcp Y (ferromagnetic in r²SCAN, unlike the real metal; the moments lower that metal by about 40 meV per Y atom), tetragonal In and grey Sn.", "Our list of phases has no other structure of this formula, so none was compared.", "r²SCAN puts grey tin, the reference for Sn, about 0.1 eV per atom too far below white tin, the metal (against the real difference in Mehl et al., arXiv:2010.07168). So a metal's formation energy can be about 0.1 eV too high for each Sn atom, as our fit to measured intermetallics also finds, with a wide scatter. That changes its energy above the hull only where elemental Sn is a competing phase."], "structure": {"cell": {"a": 4.383, "b": 27, "c": 4.395}, "sites": [["Y", "4c", 0, 0.1564, 0.25], ["In", "4c", 0, 0.5484, 0.25], ["In", "4c", 0, 0.9454, 0.25], ["Sn", "4c", 0, 0.358, 0.25], ["Sn", "4c", 0, 0.7501, 0.25]], "relaxed_in": "r²SCAN", "before_relaxation": {"source": "a calculated one from the Alexandria database", "space_group": "Cmcm", "cell": {"a": 4.43, "b": 26.532, "c": 4.481}, "sites": [["Y", "4c", 0, 0.155, 0.25], ["In", "4c", 0, 0.5495, 0.25], ["In", "4c", 0, 0.947, 0.25], ["Sn", "4c", 0, 0.3554, 0.25], ["Sn", "4c", 0, 0.7499, 0.25]]}}, "values": {"formation_energy_eV_per_atom": -0.332, "energy_above_hull_meV_per_atom": 77, "cohesive_energy_eV_per_atom": 3.42, "band_gap_eV": 0.0, "states_at_fermi_level_per_eV_per_atom": 0.48, "unenhanced_sommerfeld_coefficient_mJ_per_K2_per_mol_of_atoms": 1.12, "density_g_per_cm3": 7.1, "volume_Å3_per_atom": 26.01, "magnetic_order": "none", "formation_energy_with_spin_orbit_eV_per_atom": -0.334, "band_gap_with_spin_orbit_eV": 0.0, "states_at_fermi_level_with_spin_orbit_per_eV_per_atom": 0.48, "dimensions_of_bonding": 3, "is_polar": false, "nearest_neighbours_Å": {"Sn–Sn": 3.1, "In–In": 3.11, "Y–Sn": 3.13}, "neighbours": {"Y": "8 Sn (4 at 3.13 and 4 at 3.35 Å) and 4 In (2 at 3.52 and 2 at 3.65 Å) [distorted cuboctahedron]", "In1": "8 In (4 at 3.11, 2 at 3.41 and 2 at 3.54 Å), 2 Sn at 3.35 Å and 2 Y at 3.65 Å [distorted cuboctahedron]", "In2": "8 In (4 at 3.11, 2 at 3.54 and 2 at 3.68 Å), 2 Sn at 3.22 Å and 2 Y at 3.52 Å [distorted cuboctahedron]", "Sn1": "4 Y at 3.13 Å, 4 In (2 at 3.22 and 2 at 3.35 Å) and 4 Sn at 3.65 Å [distorted cuboctahedron]", "Sn2": "8 Sn (4 at 3.10 and 4 at 3.65 Å) and 4 Y at 3.35 Å"}, "lowest_mixture_of_other_formulas": [{"formula": "YIn3", "space_group": "Pm-3m", "share_of_atoms": 0.533, "formation_energy_eV_per_atom": -0.528, "structure_is_from": "the Materials Project"}, {"formula": "Y2Sn5", "space_group": "Pmmn", "share_of_atoms": 0.233, "formation_energy_eV_per_atom": -0.549, "structure_is_by_analogy": true}, {"formula": "Sn", "share_of_atoms": 0.233}], "energy_above_that_mixture_meV_per_atom": 77}, "notes_on_the_results": {"notes": ["DFT reaches this structure both by itself and after a learned potential has taken the relaxation's first steps. No distortion of lower symmetry was looked for, except any that an order of spins or orbitals brings, so the crystal may be unstable against one.", "No moments survive from a start with parallel spins."]}, "run_times": {"relaxation_and_ground_state": ["The learned potential PET-MAD, first guess at the structure, which DFT may not use (10 atoms): 13 s on 4 vCPUs (AMD EPYC).", "r²SCAN single point, 4 runs (10 atoms): from 13 s (120 k-points, light settings) to 18 s (40 k-points, spin-polarised) on 4 vCPUs, summing to 64 s.", "r²SCAN relaxation, 2 runs (10 atoms): 15 s (144 k-points, 8 steps) and 18 s (336 k-points, 5 steps) on 16 vCPUs (AMD EPYC).", "r²SCAN relaxation, 2 runs (10 atoms): 19 s (60 k-points, 4 steps) and 21 s (72 k-points, 6 steps) on 4 vCPUs.", "r²SCAN single point with band energies (10 atoms, 243 k-points, bands at 182 k-points): 9 s on 16 vCPUs (Intel Xeon).", "r²SCAN single point with density of states (10 atoms, 100 k-points, 800-point k-mesh for the density of states): 11 s on 16 vCPUs (AMD EPYC).", "r²SCAN+SOC single point with density of states (10 atoms, 100 k-points, 800-point k-mesh for the density of states): 27 s on 16 vCPUs (AMD EPYC).", "Together these used 29 vCPU-minutes."]}}